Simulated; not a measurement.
{"formula": "RhS2O6F2", "space_group": "P-1", "property": "dielectric response", "method": {"name": "r²SCAN+rVV10 finite displacements for the vibrations and the Born charges, by forces and Berry phases, and HSE06 perturbation theory for the electronic permittivity, at 0 K, in its magnetic order", "program": "dft", "known_error": "In our tests of this method on magnetic insulators in which HSE06 gave a value, most of them with a U, the electronic permittivity was typically 5% from the measured one (12 crystals, whose mean errors reached 10%), and the static one typically 7% (15, many measured at room temperature, whose mean errors reached 21%), but no tested crystal was made of layers or chains or had a moment on a 4d or 5d metal."}, "notes": ["Perturbation theory here doesn't take r²SCAN with spin, so the electronic permittivity is HSE06's, on the same structure.", "The indices and the reflectance, at normal incidence, hold well below the gap and above the vibrations, and the polarisability is by Clausius and Mossotti's relation. A single permittivity is a mean over directions, and the single index and the reflectance follow from the mean electronic permittivity. The principal indices are listed lowest first, and the birefringence is their spread.", "Tensors have x along a and y in the plane of a and b, and a Born tensor is that of the atom at its site's listed position, with a row for each direction of the field. An element's sites are numbered in the structure's order.", "The listed frequencies are harmonic, at Γ and transverse, with each degenerate set given once. Stability away from Γ wasn't calculated.", "The remaining notes are on the crystal's structure and ground state.", "Without a U, the gap in r²SCAN+rVV10 of a compound with moments on an open d shell can be several times too narrow.", "r²SCAN+rVV10 can choose the wrong magnetic order, or give one to a crystal that really has none."], "caution": "The crystal's structure or ground state is in some doubt; see the notes after the results.", "values": {"static_permittivity": 3.89, "electronic_permittivity": 2.58, "ionic_permittivity": 1.32, "refractive_index": 1.6, "principal_refractive_indices": [1.521, 1.618, 1.672], "birefringence": 0.152, "reflectance_below_the_gap": 0.054, "electronic_polarisability_Å3_per_formula_unit": 12.0, "static_permittivity_tensor": [[4.52, 0.14, 0.08], [0.14, 3.83, 0.03], [0.08, 0.03, 3.33]], "electronic_permittivity_tensor": [[2.79, -0.02, 0], [-0.02, 2.6, 0.08], [0, 0.08, 2.33]], "born_charges_e": [{"site": "Rh", "mean": 2.12, "tensor": [[2.69, -0.21, 0.1], [0.08, 2.06, 0.22], [0.03, 0.22, 1.62]]}, {"site": "S", "mean": 3.87, "tensor": [[4.32, 0.96, 0.03], [-0.75, 3.85, 0.25], [-0.08, 0.19, 3.44]]}, {"site": "O1", "mean": -1.37, "tensor": [[-2.33, 0.16, 0.6], [0.6, -0.94, -0.33], [0.6, -0.24, -0.85]]}, {"site": "O2", "mean": -1.25, "tensor": [[-1.04, 0.1, -0.02], [0.45, -1.95, 0.31], [0, 0.23, -0.77]]}, {"site": "O3", "mean": -1.36, "tensor": [[-1.75, -1.03, -0.63], [-0.45, -1.48, -0.37], [-0.46, -0.39, -0.84]]}, {"site": "F", "mean": -0.95, "tensor": [[-0.55, -0.08, -0.02], [0.1, -0.5, 0.03], [-0.07, 0.1, -1.79]]}], "infrared_active_frequencies_cm-1": [81, 119, 184, 198, 264, 322, 414, 430, 537, 595, 632, 789, 1037, 1136, 1263], "permittivity_that_each_adds": [0.14, 0.07, 0.04, 0.18, 0.15, 0.03, 0.03, 0.02, 0.04, 0.05, 0.04, 0.14, 0.07, 0.21, 0.12], "other_optical_frequencies_cm-1": [80, 106, 134, 152, 180, 293, 404, 419, 538, 587, 618, 833, 1077, 1138, 1279], "highest_polar_longitudinal_frequency_cm-1": 1351}, "structure": {"cell": {"a": 4.813, "b": 4.977, "c": 6.914, "alpha": 92.56, "beta": 90.91, "gamma": 118.11}, "sites": [["Rh", "1a", 0, 0, 0], ["S", "2i", 0.3414, 0.6764, 0.7635], ["O", "2i", 0.0557, 0.6893, 0.8179], ["O", "2i", 0.34, 0.3943, 0.7989], ["O", "2i", 0.3688, 0.0438, 0.1801], ["F", "2i", 0.3284, 0.6851, 0.5387]], "relaxed_in": "r²SCAN+rVV10", "starting_structure": "a calculated one from the Alexandria database"}, "ground_state": {"method": "r²SCAN+rVV10", "program": "dft", "energy_above_hull_meV_per_atom": 46, "magnetic_order": "antiferromagnetic", "kind_of_order_is_decided_in_this_method": false}, "notes_on_the_results": {"notes": ["Light that passes straight through the layers has indices of 1.610 and 1.672, which differ by 0.062.", "For a field straight across the layers the static permittivity is 3.33. Of the 1.32 that the ions add to the mean permittivity, 0.21 comes from the vibration at 1136 cm⁻¹ (kinetic energy 58% O and 42% S), 0.18 from that at 198 cm⁻¹ (54% Rh and 32% O) and 0.15 from that at 264 cm⁻¹ (54% Rh, 20% O and 18% F). The lowest vibration that adds 0.1 or more is at 81 cm⁻¹ (50% O and 43% F), and adds 0.14. The polar vibrations' mean frequency, weighted by what each adds and taken over inverse squares, is 193 cm⁻¹.", "The lowest optical vibration's kinetic energy is 62% O, 25% F and 13% S, and the highest one's 56% O and 44% S.", "The structure's symmetry forbids piezoelectricity.", "For comparison, the crystal was relaxed again and calculated wholly in PBEsol, with a U of 3.5 eV on Rh, without dispersion forces. Its volume there is 21.7% larger. Its gap on the k-mesh is then 2.54 eV. That gives a mean electronic permittivity of 2.44 and a static one of 3.52, with the lowest vibration at 63 cm⁻¹. That relaxation, and any run in PBEsol with phonons or Berry phases, count in this record's times, but not in its values.", "The remaining notes are on the crystal's structure and ground state.", "The crystal's relaxation began in space group P-3 with 11 atoms in the primitive cell, and didn't keep that symmetry.", "The magnetic order is undecided, since the lowest states are too close to rank with confidence.", "The ground state leaves out spin–orbit coupling, which is strong on Rh, and can change or remove the moments, and with them the order and any gap."]}, "run_times": {"this_property": ["r²SCAN+rVV10 finite-difference Γ-point phonons with their ground state (22 atoms, 60 k-points, spin-polarised): 9.3 min on 16 vCPUs (Intel Xeon).", "r²SCAN+rVV10 single point with Berry-phase polarisation, 34 runs (22 atoms, 120 k-points, spin-polarised): 18 s to 2.1 min each on 16 vCPUs, summing to 20 min.", "HSE06 single point (22 atoms, 18 k-points, spin-polarised): 13 s on 16 vCPUs (AMD EPYC).", "HSE06 DFPT permittivity and Born charges with their ground state (22 atoms, 18 k-points, further k-points of its own for the field's response, spin-polarised): 2.8 min on 32 vCPUs (Intel Xeon).", "PBEsol+U single point, 4 runs (22 atoms, spin-polarised): from 10 s (18 k-points, light settings) to 26 s (36 k-points) on 4 vCPUs (Intel Xeon), summing to 68 s.", "PBEsol+U search for the lowest filling of the orbitals, 2 runs (22 atoms, spin-polarised, light settings): 10 s (8 k-points) and 22 s (12 k-points) on 4 vCPUs (Intel Xeon).", "PBEsol+U relaxation, 3 runs (22 atoms, spin-polarised): from 9 s (32 k-points, 2 steps) to 29 s (36 k-points, 17 steps) on 16 vCPUs, summing to 64 s.", "PBEsol+U single point with band energies, 2 runs (22 atoms, 128 k-points, spin-polarised): 22 s (bands at 39 k-points) and 52 s (bands at 106 k-points) on 16 vCPUs (Intel Xeon).", "PBEsol+U DFPT Γ-point phonons, permittivity and Born charges with their ground state (22 atoms, 48 k-points, further k-points of its own for the field's response, spin-polarised): 55 s on 16 vCPUs (AMD EPYC).", "Together these used 10 vCPU-hours."]}}